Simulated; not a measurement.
{"formula": "MnSiPO", "space_group": "Pmc2_1", "property": "relaxed structure and formation energy", "method": {"name": "r²SCAN", "program": "dft", "known_error": "On compounds other than oxides and halides in our tests, it missed measured formation enthalpies by 0.06 eV per atom and volumes by 1.6% on average. Its competing phases and elements may have used any of our builds. Put on one zero, their energies agreed within 0.13 meV per atom in nine of ten, but about one magnetic run in fifty ended in another state."}, "notes": ["The hull is built from a list of measured and predicted phases of these elements, in the same method. Most of those were relaxed by a learned potential and then loosely by DFT, which in a few left the potential's cell as it was.", "In our tests the cohesive energies of 22 transition metals missed by 0.4 eV per atom on average, and a compound carries its elements' errors in proportion.", "A label such as Si1 counts that element's sites, in the structure's order.", "The crystal's relaxation began in space group Pmc2_1 with 8 atoms in the primitive cell, and didn't keep that symmetry.", "Our list of phases has no other structure of this formula, so none was compared.", "r²SCAN can choose the wrong magnetic order, or give one to a crystal that really has none."], "caution": "Some of these results are doubtful; see the notes after them.", "values": {"formation_energy_eV_per_atom": -1.072, "energy_above_hull_meV_per_atom": 342, "cohesive_energy_eV_per_atom": 4.6, "band_gap_eV": 0.26, "gap_is_direct": false, "least_direct_gap_eV": 0.73, "density_g_per_cm3": 3.29, "volume_Å3_per_atom": 16.39, "magnetic_order": "antiferromagnetic", "kind_of_order_is_decided_in_this_method": true, "net_moment_μB_per_formula_unit": 0.0, "dimensions_of_bonding": 3, "is_polar": true, "nearest_neighbours_Å": {"Si–O": 1.63, "Si–P": 2.24, "Mn–P": 2.5}, "neighbours": {"Mn": "3 P (1 at 2.50, 1 at 2.52 and 1 at 2.54 Å) and 3 Mn (1 at 2.64 and 2 at 2.72 Å)", "Si1": "2 O at 1.64 and 1.65 Å (98° apart) and 2 P at 2.25 Å [SiO₂P₂ tetrahedron, angles 98 to 115°]", "Si2": "2 O at 1.63 and 1.64 Å (99° apart) and 2 P at 2.24 Å [SiO₂P₂ tetrahedron, angles 99 to 117°]", "P": "2 Si at 2.24 and 2.25 Å (106° apart) and 3 Mn (1 at 2.50, 1 at 2.52 and 1 at 2.54 Å)", "O1": "2 Si at 1.64 and 1.65 Å (136° apart)", "O2": "2 Si at 1.63 and 1.64 Å (133° apart)"}, "shortest_distances_of_other_pairs_Å": {"Si–Si": 3.01, "Mn–Si": 3.24}, "lowest_mixture_of_other_formulas": [{"formula": "SiO2", "space_group": "P3_221", "share_of_atoms": 0.375, "formation_energy_eV_per_atom": -3.021, "structure_is_from": "the Materials Project"}, {"formula": "MnP", "space_group": "Pnma", "share_of_atoms": 0.318, "formation_energy_eV_per_atom": -0.558, "structure_is_from": "the Materials Project"}, {"formula": "MnSiP2", "space_group": "I-42d", "share_of_atoms": 0.182, "formation_energy_eV_per_atom": -0.39, "structure_is_from": "the Materials Project"}, {"formula": "Mn4Si7", "space_group": "C2/m", "share_of_atoms": 0.125, "formation_energy_eV_per_atom": -0.258, "structure_is_from": "our own calculations"}], "energy_above_that_mixture_meV_per_atom": 342}, "structure": {"cell": {"a": 7.166, "b": 7.997, "c": 4.576}, "sites": [["Mn", "4c", 0.1845, 0.0921, 0.9958], ["Si", "2a", 0, 0.3748, 0.4109], ["Si", "2b", 0.5, 0.378, 0.4162], ["P", "4c", 0.2513, 0.2144, 0.4984], ["O", "2a", 0, 0.4416, 0.073], ["O", "2b", 0.5, 0.4377, 0.0746]], "relaxed_in": "r²SCAN", "before_relaxation": {"source": "a calculated one from the Open Quantum Materials Database", "space_group": "Pmc2_1", "cell": {"a": 3.513, "b": 7.267, "c": 4.934}, "sites": [["Mn", "2a", 0, 0.1329, 0], ["Si", "2b", 0.5, 0.3735, 0.4109], ["P", "2a", 0, 0.2036, 0.5115], ["O", "2b", 0.5, 0.4248, 0.0775]]}}, "notes_on_the_results": {"notes": ["DFT reaches this structure both by itself and after a learned potential has taken the relaxation's first steps. No distortion of lower symmetry was looked for, except any that an order of spins or orbitals brings, so the crystal may be unstable against one.", "Through its 3 P, Mn shares edges with 2 Mn, and corners with 2 Mn (Mn–P–Mn 129°) and 6 Si. Through its 2 P and 2 O, each Si shares corners with 6 Mn and 4 Si (Si–O/P–Si 106 to 136°).", "The formation energy is relative to antiferromagnetic δ-Mn (lower in r²SCAN than its usual form), diamond Si, black P (measured enthalpies usually start from red P or else from white P, which lies higher) and O₂ molecules.", "Against the structure on which the magnetic orders were first compared, the lowest one's relaxation strains the crystal by up to 2.9% and shifts atoms by up to 0.46 Å.", "The band gap is indirect, from a point near k = (0.5, 0.42, 0.11) to a point near k = (0, 0.42, 0.33). The least direct gap lies at the zone-boundary point k = (0.5, 0.5, 0). Here k is in the reciprocal axes of the conventional cell.", "Without a U, the gap in r²SCAN of a compound with moments on an open d shell can be several times too narrow."]}, "run_times": {"relaxation_and_ground_state": ["The learned potential PET-OMat, first guess at the structure, which DFT may not use (8 atoms): 9 s on 4 vCPUs (AMD EPYC).", "r²SCAN single point, 11 runs (8 atoms, spin-polarised): from 19 s (288 k-points, light settings) to 31 s (252 k-points, light settings) on 4 vCPUs (AMD EPYC), summing to 4.3 min.", "r²SCAN single point, 21 runs (spin-polarised): from 9 s (16 atoms, 120 k-points, light settings) to 2.1 min (32 atoms, 180 k-points) on 16 vCPUs, summing to 9.5 min.", "r²SCAN relaxation, 7 runs (spin-polarised): from 10 s (8 atoms, 120 k-points, 2 steps) to 2.4 min (32 atoms, 72 k-points, 8 steps) on 16 vCPUs (AMD EPYC), summing to 7.4 min.", "r²SCAN single point with band energies, 3 runs (16 atoms, 144 k-points, spin-polarised): from 19 s (bands at 25 k-points) to 44 s (bands at 156 k-points) on 16 vCPUs (AMD EPYC), summing to 84 s.", "Together these used 5.2 vCPU-hours."]}}